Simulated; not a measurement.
{"formula": "Ca2SbBr", "space_group": "C2/c", "property": "relaxed structure and formation energy", "method": {"name": "r²SCAN+rVV10", "program": "dft"}, "notes": ["A learned potential took the relaxation's first steps, and DFT finished it. No distortion of lower symmetry was looked for, except any that an order of spins or orbitals brings, so the crystal may be unstable against one.", "The values with spin–orbit coupling rest on a further run, with no atom moved. All the others leave it out.", "The hull is built from a list of measured and predicted phases of these elements, in the same method. Most of those were relaxed by a learned potential and then loosely by DFT, which in a few left the potential's cell as it was.", "A label such as Ca1 counts that element's sites, in the structure's order.", "The formation energy is relative to fcc Ca, rhombohedral Sb and solid Br₂.", "Our list of phases has no other structure of this formula, so none was compared.", "The gap in r²SCAN+rVV10 is typically 20 to 30% too narrow, by our tests."], "structure": {"cell": {"a": 8.818, "b": 17.66, "c": 7.719, "beta": 124.3}, "sites": [["Ca", "8f", 0.2402, 0.0618, 0.2291], ["Ca", "8f", 0.2423, 0.1872, 0.7703], ["Sb", "4e", 0, 0.6824, 0.25], ["Sb", "4e", 0, 0.9425, 0.25], ["Br", "4e", 0, 0.1949, 0.25], ["Br", "4e", 0, 0.4304, 0.25]], "relaxed_in": "r²SCAN+rVV10", "before_relaxation": {"source": "a calculated one from the Alexandria database", "space_group": "C2/c", "cell": {"a": 8.904, "b": 17.813, "c": 7.861, "beta": 124.37}, "sites": [["Ca", "8f", 0.2383, 0.0616, 0.2252], ["Ca", "8f", 0.2432, 0.1872, 0.7738], ["Sb", "4e", 0, 0.6822, 0.25], ["Sb", "4e", 0, 0.9424, 0.25], ["Br", "4e", 0, 0.195, 0.25], ["Br", "4e", 0, 0.4304, 0.25]]}}, "values": {"formation_energy_eV_per_atom": -1.631, "energy_above_hull_meV_per_atom": 30, "cohesive_energy_eV_per_atom": 3.81, "band_gap_eV": 1.29, "gap_is_direct": true, "least_direct_gap_eV": 1.29, "density_g_per_cm3": 3.77, "volume_Å3_per_atom": 31.03, "magnetic_order": "none", "formation_energy_with_spin_orbit_eV_per_atom": -1.629, "band_gap_with_spin_orbit_eV": 1.22, "least_direct_gap_with_spin_orbit_eV": 1.22, "dimensions_of_bonding": 3, "is_polar": false, "nearest_neighbours_Å": {"Ca–Sb": 3.06, "Ca–Br": 3.15}, "neighbours": {"Ca1": "3 Sb at 3.06 Å and 3 Br (1 at 3.20, 1 at 3.23 and 1 at 3.32 Å)", "Ca2": "3 Sb (2 at 3.07 and 1 at 3.09 Å) and 3 Br (2 at 3.15 and 1 at 3.32 Å)", "Sb1": "6 Ca (2 at 3.06, 2 at 3.07 and 2 at 3.09 Å) [octahedron, angles 83 to 96°]", "Sb2": "6 Ca (4 at 3.06 and 2 at 3.07 Å) [octahedron, angles 84 to 93°]", "Br1": "6 Ca (2 at 3.15, 2 at 3.23 and 2 at 3.32 Å) [BrCa₆ octahedron, angles 84 to 97°]", "Br2": "6 Ca (2 at 3.15, 2 at 3.20 and 2 at 3.32 Å) [BrCa₆ octahedron, angles 86 to 97°]"}, "lowest_mixture_of_other_formulas": [{"formula": "Ca5Sb3Br", "space_group": "P6_3/mcm", "share_of_atoms": 0.562, "formation_energy_eV_per_atom": -1.445, "structure_is_by_analogy": true}, {"formula": "Ca3SbBr3", "space_group": "Pm-3m", "share_of_atoms": 0.438, "formation_energy_eV_per_atom": -1.939, "structure_is_by_analogy": true}], "energy_above_that_mixture_meV_per_atom": 30}, "notes_on_the_results": {"notes": ["Through its 3 Br, Ca1 shares edges with 2 Ca, and corners with 11 Ca (Ca–Br–Ca 84 to 175°). Through its 3 Br, Ca2 shares edges with 3 Ca, and corners with 9 Ca (Ca–Br–Ca 84 to 175°). That count leaves out Sb.", "The relaxed crystal is itself among the listed phases, one from Alexandria.", "No moments survive from a start with parallel spins.", "The band gap is direct, at Γ. The conduction bands are as low at the zone-boundary point k = (0, 1, 0.5), to within 0.01 eV. Here k is in the reciprocal axes of the conventional cell."], "on_the_method": {"known_error": "On compounds with a large volume per atom in our tests, it missed measured formation enthalpies by 0.06 eV per atom and volumes by 1.7% on average. Its competing phases and elements may have used any of our builds. Put on one zero, their energies agreed within 0.13 meV per atom in nine of ten, but about one magnetic run in fifty ended in another state."}}, "run_times": {"relaxation_and_ground_state": ["The learned potential PET-MAD, first guess at the structure, which DFT may not use (16 atoms): 10 s on 4 vCPUs (AMD EPYC).", "r²SCAN+rVV10 single point, 2 runs (16 atoms): 14 s (3×3×3 k-mesh, spin-polarised) and 17 s (90 k-points) on 16 vCPUs (Intel Xeon).", "r²SCAN+rVV10 single point (16 atoms, 16 k-points): 15 s on 4 vCPUs (Intel Xeon).", "r²SCAN+rVV10 relaxation (16 atoms, 3×3×3 k-mesh, 5 steps): 24 s on 16 vCPUs (Intel Xeon).", "r²SCAN+rVV10 single point with band energies, 2 runs (16 atoms, 3×3×3 k-mesh): 13 s (bands at 20 k-points) and 21 s (bands at 68 k-points) on 16 vCPUs (Intel Xeon).", "r²SCAN+rVV10+SOC single point with band energies (16 atoms, 16 k-points, bands at 11 k-points): 34 s on 16 vCPUs (Intel Xeon).", "Together these used 34 vCPU-minutes."]}}